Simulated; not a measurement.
{"formula": "InS", "space_group": "Pnnm", "property": "band gap's change with temperature", "method": {"name": "the non-adiabatic theory of Allen, Heine and Cardona, with r²SCAN's electrons and harmonic phonons from displaced atoms in a supercell", "program": "VASP 6.6.1, with our DFT code for the Born charges, the electronic permittivity and the expansion's effect on the gap; UPET 0.3.1 for the learned potentials; phonopy 4.13.0 to test the phonons; and our own scripts for the force constants, the longest polar waves, Fröhlich's estimate and the expansion", "known_error": "In our tests on tetrahedral group IV, III–V and II–VI semiconductors, 12 slopes near 300 K were typically 12% off measurement, mostly too gentle, and 15 zero-point shifts 40% off (most against the values in Miglio et al., arXiv:2011.12765), mostly too large in size, but other crystals may err far more: in LiH the method missed nearly all of the gap's measured fall from 0 to 300 K."}, "notes": ["Each shift, and each change of the cell, is from the static crystal, whose atoms are at rest. A band edge's shift is positive upward in energy. The edges' wave vectors are the ground state's, and a real or warm crystal may order its valleys otherwise. Excitons, spin–orbit coupling and the phonons' anharmonicity are left out.", "The thermal expansion is by the quasi-harmonic approximation to first order, in the learned potential PET-OMAD, on a structure that the potential relaxed and DFT didn't. Its strains are put on the cell that is given, and DFT gives their effect on the gap.", "The phonons were calculated in one supercell, of 64 atoms and with one wave vector for its electrons, and interpolated to a mesh of 18×8×18, with a correction for longer polar waves.", "Fröhlich's binding, αħω, is what the field of the polar phonons alone would give a carrier at its band edge, and is only for comparison. Its mass is the square of the mean of √m over directions and over the edge's bands, a polar phonon's energy from the edge.", "A band edge's k is in the reciprocal vectors of the cell that is given.", "The remaining notes are on the crystal's structure and ground state.", "The gap in r²SCAN is typically 20 to 30% too narrow, by our tests."], "caution": "Some of these results are doubtful; see the notes after them.", "structure": {"cell": {"a": 4.706, "b": 10.657, "c": 3.964}, "sites": [["In", "4g", 0.124, 0.1194, 0], ["S", "4g", 0.0419, 0.6552, 0]], "relaxed_in": "r²SCAN", "starting_structure": "a measured one from the Crystallography Open Database"}, "values": {"slope_at_300_K_meV_per_K": null, "zero_point_shift_meV": null, "shift_at_300_K_meV": null, "change_from_0_to_300_K_meV": null, "band_gap_at_300_K_in_r²SCAN_eV": null, "by_vibrations_at_a_fixed_lattice": {"slope_at_300_K_meV_per_K": -0.59, "zero_point_shift_meV": -95, "shift_at_300_K_meV": -224}, "valence_edge_at_a_fixed_lattice": {"at": "a point near k = (0.34, 0, 0)", "slope_at_300_K_meV_per_K": 0.21, "zero_point_shift_meV": 41, "shift_at_300_K_meV": 85}, "conduction_edge_at_a_fixed_lattice": {"at": "a point near k = (0, 0.29, 0)", "slope_at_300_K_meV_per_K": -0.38, "zero_point_shift_meV": -55, "shift_at_300_K_meV": -139}, "frohlich_coupling": {"hole": 0.88, "electron": 0.75}, "frohlich_binding_meV": {"hole": 29, "electron": 24}, "frohlich_mass_m_e": {"hole": 0.62, "electron": 0.4}, "mean_electronic_permittivity": 7.8, "mean_static_permittivity": 13.7, "mean_polar_phonon_meV": 33, "mean_phonon_meV": 22, "rms_displacement_along_one_axis_pm": {"S": {"0 K": 5.3, "300 K": 11.0}, "In": {"0 K": 4.3, "300 K": 11.6}}}, "measured": ["The measured band gap is 1.9 eV, an indirect gap, at room temperature, by optical measurements, on a single crystal, taken here to be of the form with space group Pnnm (quoted by Kushwaha et al., arXiv:1309.7485, 2013).", "A measured gap includes the effects of vibrations and of spin–orbit coupling, which usually narrow it, and an optical one is lower again by the exciton's binding. Where the gap is indirect, a value that isn't said to be direct or indirect may be the lowest direct gap."], "ground_state": {"method": "r²SCAN", "program": "our DFT code", "energy_above_hull_meV_per_atom": 0, "band_gap_eV": 1.79, "magnetic_order": "none"}, "notes_on_the_results": {"notes": ["The expansion changes the volume by +0.36% at 0 K and +1.67% at 300 K, by which temperature it has changed a by +1.09%, b by +0.42% and c by +0.15%.", "That would move the gap by −9 meV at 0 K and +36 meV at 300 K, with a slope of +0.137 meV/K.", "A second learned potential, PET-MAD, gives its own expansion, likewise of a structure that it relaxed, which moves the gap by −18 meV at 0 K and −4 meV at 300 K, with a slope of +0.014 meV/K.", "The two potentials differ too much for either to be trusted.", "With that expansion the gap's shifts at 0 and 300 K would be −104 and −188 meV, with a slope of −0.452 meV/K. Those totals are too unsure to be among the values, and the shifts at a fixed lattice aren't those of a real crystal.", "Halving that mesh moves the shifts at 0 and 300 K by 14 and 1 meV, and the slope by 0.07 meV/K.", "In VASP's runs for the vibrations, the gap between the wave vectors of the ground state's edges is 1.79 eV before any shift.", "The remaining notes are on the crystal's structure and ground state.", "Its volume ends 7% larger than in the measured structure from which it began, which is beyond the usual error."]}, "run_times": {"this_property": ["Our DFT code, r²SCAN single point, 8 runs (8 atoms): from 9 s to 19 s (both of those: 192 k-points) on 4 vCPUs (Intel Xeon), summing to 95 s.", "Our DFT code, r²SCAN DFPT permittivity and Born charges with their ground state (8 atoms, 80 k-points, 320-point k-mesh for the field's response in a reduced basis): 86 s on 16 vCPUs (Intel Xeon).", "The learned potential PET-OMAD, relaxation, and quasi-harmonic phonons in supercells (8-atom unit cell): 1.7 min on 4 vCPUs (Intel Xeon).", "Our DFT code, r²SCAN single point with band energies, 9 runs (8 atoms, 48 k-points): from 2 s (bands at 1 k-point) to 24 s (bands at 53 k-points) on 4 vCPUs, summing to 94 s.", "The learned potential PET-MAD, relaxation, and quasi-harmonic phonons in supercells (8-atom unit cell): 2.1 min on 4 vCPUs (Intel Xeon)."]}}